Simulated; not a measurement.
{"series": "the step X–H + H′₂ → X–H′ + HH′ (X is the site's own atom), at the dangling bonds in a stack of Al₂O₃ on GaN(0001)", "what_changes": "the site", "about": "These values are gathered from the members' own records, and the series may have further members that aren't given here. A pair of members is compared in the methods that have both. The methods disagree on it if two put it in opposite orders, each by more than any stated margin, and it's otherwise too close to tell if one is within that margin. Signs are counted likewise. A percentage is null where the mean size is within the margin. Agreement between methods doesn't show that they're right.", "quantities": [{"quantity": "the barrier from the start, in eV", "methods_and_checks": ["Plane-wave PAW DFT, with waves that fade out about a cutoff of 510 eV and end at 561, the one k-point (¼, ¼, ¼) and 0.01 eV of Gaussian smearing. A learned potential proposed each route, and r²SCAN and HSE06 each relaxed its ends and its elastic band, unless a member's note says otherwise. The other hybrids are single points on HSE06's path, and the other functionals on r²SCAN's. Each member has its own lowest route, so the partner atoms can differ, as well as what the series changes. A route has a start and an end. Each is this route's own local minimum, with the reactants or the products side by side, and their lowest form can lie well under it. Against 10 measured activation energies of H₂'s reaction with dangling bonds and of the H's loss, with zero-point terms, HSE06 was 0.35 eV off on average (16% of their size). That missed our marks, but beat predicting no change between like cases. The others' mean misses were: HISS 0.36 eV (17%), r²SCAN 0.39 eV (18%). At the Si and Ge of a channel, its barriers counted from H₂ in the gas were on average 0.33 eV too low (21%), and its energies to free an H atom 0.48 eV too high (18%). Some of the measured barriers count from H₂ dissolved in the oxide, which could move that first error by 0.1 eV (6%) either way. Those are all in Si, SiGe, SiC or SiO₂, and no other material's, passivant's or step's energy was checked. On Al₂O₃ on GaN(0001): The disorder of so small a cell leaves a built-in field of about 0.9 V/nm in the film, in HSE06, which shifts its levels with depth. The Al₂O₃ has partly ordered, following the crystal, with its O in five planes, so it is no true glass, though its band edges are taken as the glass's."], "members": [{"member": "a dangling bond on N, backed by three Ga, at H166, 1.0 Å into the GaN from interface 2, the N face, (000-1), of GaN under Al₂O₃", "HSE06": 3.2, "HISS": 3.42, "r²SCAN": 3.11, "r²SCAN+rVV10": 3.09, "RPBE": 2.93}, {"member": "a dangling bond on N, backed by three Ga, at H167, 1.1 Å into the GaN from interface 2, the N face, (000-1), of GaN under Al₂O₃", "HSE06": 1.89, "HISS": 2.08, "r²SCAN": 1.86, "r²SCAN+rVV10": 1.84, "RPBE": 1.68}, {"member": "a dangling bond on N, backed by three Ga, at H168, 1.1 Å into the GaN from interface 2, the N face, (000-1), of GaN under Al₂O₃", "HSE06": 1.86, "HISS": 2.01, "r²SCAN": 1.83, "r²SCAN+rVV10": 1.82, "RPBE": 1.76}], "agreement": {"margin": 0.05, "all methods": {"on_each_member's_sign": {"agree": 3, "disagree": 0}, "on_each_pair's_order": {"agree": 2, "disagree": 1}}, "HISS against HSE06": {"on_each_member's_sign": {"agree": 3, "disagree": 0}, "on_each_pair's_order": {"agree": 2, "disagree": 0, "too_close_to_tell": 1}, "mean_difference": 0.187, "mean_absolute_difference_as_percent_of_the_mean_size": 8.1, "mean_absolute_difference_in_changes_between_members_as_percent_of_their_mean_size": 5.2}, "r²SCAN against HSE06": {"on_each_member's_sign": {"agree": 3, "disagree": 0}, "on_each_pair's_order": {"agree": 2, "disagree": 0, "too_close_to_tell": 1}, "mean_difference": -0.05, "mean_absolute_difference_as_percent_of_the_mean_size": 2.2, "mean_absolute_difference_in_changes_between_members_as_percent_of_their_mean_size": 4.5}, "r²SCAN+rVV10 against HSE06": {"on_each_member's_sign": {"agree": 3, "disagree": 0}, "on_each_pair's_order": {"agree": 2, "disagree": 0, "too_close_to_tell": 1}, "mean_difference": -0.0667, "mean_absolute_difference_as_percent_of_the_mean_size": 2.9, "mean_absolute_difference_in_changes_between_members_as_percent_of_their_mean_size": 5.2}, "RPBE against HSE06": {"on_each_member's_sign": {"agree": 3, "disagree": 0}, "on_each_pair's_order": {"agree": 2, "disagree": 0, "too_close_to_tell": 1}, "mean_difference": -0.193, "mean_absolute_difference_as_percent_of_the_mean_size": 8.3, "mean_absolute_difference_in_changes_between_members_as_percent_of_their_mean_size": 12.7}}}, {"quantity": "the reverse barrier, in eV", "methods_and_checks": ["Plane-wave PAW DFT, with waves that fade out about a cutoff of 510 eV and end at 561, the one k-point (¼, ¼, ¼) and 0.01 eV of Gaussian smearing. A learned potential proposed each route, and r²SCAN and HSE06 each relaxed its ends and its elastic band, unless a member's note says otherwise. The other hybrids are single points on HSE06's path, and the other functionals on r²SCAN's. Each member has its own lowest route, so the partner atoms can differ, as well as what the series changes. A route has a start and an end. Each is this route's own local minimum, with the reactants or the products side by side, and their lowest form can lie well under it. Against 10 measured activation energies of H₂'s reaction with dangling bonds and of the H's loss, with zero-point terms, HSE06 was 0.35 eV off on average (16% of their size). That missed our marks, but beat predicting no change between like cases. The others' mean misses were: HISS 0.36 eV (17%), r²SCAN 0.39 eV (18%). At the Si and Ge of a channel, its barriers counted from H₂ in the gas were on average 0.33 eV too low (21%), and its energies to free an H atom 0.48 eV too high (18%). Some of the measured barriers count from H₂ dissolved in the oxide, which could move that first error by 0.1 eV (6%) either way. Those are all in Si, SiGe, SiC or SiO₂, and no other material's, passivant's or step's energy was checked. On Al₂O₃ on GaN(0001): The disorder of so small a cell leaves a built-in field of about 0.9 V/nm in the film, in HSE06, which shifts its levels with depth. The Al₂O₃ has partly ordered, following the crystal, with its O in five planes, so it is no true glass, though its band edges are taken as the glass's."], "members": [{"member": "a dangling bond on N, backed by three Ga, at H166, 1.0 Å into the GaN from interface 2, the N face, (000-1), of GaN under Al₂O₃", "HSE06": 3.2, "HISS": 3.43, "r²SCAN": 3.11, "r²SCAN+rVV10": 3.09, "RPBE": 2.93}, {"member": "a dangling bond on N, backed by three Ga, at H167, 1.1 Å into the GaN from interface 2, the N face, (000-1), of GaN under Al₂O₃", "HSE06": 1.89, "HISS": 2.08, "r²SCAN": 1.86, "r²SCAN+rVV10": 1.84, "RPBE": 1.68}, {"member": "a dangling bond on N, backed by three Ga, at H168, 1.1 Å into the GaN from interface 2, the N face, (000-1), of GaN under Al₂O₃", "HSE06": 1.86, "HISS": 2.01, "r²SCAN": 1.83, "r²SCAN+rVV10": 1.81, "RPBE": 1.76}], "agreement": {"margin": 0.05, "all methods": {"on_each_member's_sign": {"agree": 3, "disagree": 0}, "on_each_pair's_order": {"agree": 2, "disagree": 1}}, "HISS against HSE06": {"on_each_member's_sign": {"agree": 3, "disagree": 0}, "on_each_pair's_order": {"agree": 2, "disagree": 0, "too_close_to_tell": 1}, "mean_difference": 0.19, "mean_absolute_difference_as_percent_of_the_mean_size": 8.2, "mean_absolute_difference_in_changes_between_members_as_percent_of_their_mean_size": 6.0}, "r²SCAN against HSE06": {"on_each_member's_sign": {"agree": 3, "disagree": 0}, "on_each_pair's_order": {"agree": 2, "disagree": 0, "too_close_to_tell": 1}, "mean_difference": -0.05, "mean_absolute_difference_as_percent_of_the_mean_size": 2.2, "mean_absolute_difference_in_changes_between_members_as_percent_of_their_mean_size": 4.5}, "r²SCAN+rVV10 against HSE06": {"on_each_member's_sign": {"agree": 3, "disagree": 0}, "on_each_pair's_order": {"agree": 2, "disagree": 0, "too_close_to_tell": 1}, "mean_difference": -0.07, "mean_absolute_difference_as_percent_of_the_mean_size": 3.0, "mean_absolute_difference_in_changes_between_members_as_percent_of_their_mean_size": 4.5}, "RPBE against HSE06": {"on_each_member's_sign": {"agree": 3, "disagree": 0}, "on_each_pair's_order": {"agree": 2, "disagree": 0, "too_close_to_tell": 1}, "mean_difference": -0.193, "mean_absolute_difference_as_percent_of_the_mean_size": 8.3, "mean_absolute_difference_in_changes_between_members_as_percent_of_their_mean_size": 12.7}}}, {"quantity": "the reaction energy, in eV", "methods_and_checks": ["Plane-wave PAW DFT, with waves that fade out about a cutoff of 510 eV and end at 561, the one k-point (¼, ¼, ¼) and 0.01 eV of Gaussian smearing. A learned potential proposed each route, and r²SCAN and HSE06 each relaxed its ends and its elastic band, unless a member's note says otherwise. The other hybrids are single points on HSE06's path, and the other functionals on r²SCAN's. Each member has its own lowest route, so the partner atoms can differ, as well as what the series changes. A route has a start and an end. Each is this route's own local minimum, with the reactants or the products side by side, and their lowest form can lie well under it. Against 10 measured activation energies of H₂'s reaction with dangling bonds and of the H's loss, with zero-point terms, HSE06 was 0.35 eV off on average (16% of their size). That missed our marks, but beat predicting no change between like cases. The others' mean misses were: HISS 0.36 eV (17%), r²SCAN 0.39 eV (18%). At the Si and Ge of a channel, its barriers counted from H₂ in the gas were on average 0.33 eV too low (21%), and its energies to free an H atom 0.48 eV too high (18%). Some of the measured barriers count from H₂ dissolved in the oxide, which could move that first error by 0.1 eV (6%) either way. Those are all in Si, SiGe, SiC or SiO₂, and no other material's, passivant's or step's energy was checked. On Al₂O₃ on GaN(0001): The disorder of so small a cell leaves a built-in field of about 0.9 V/nm in the film, in HSE06, which shifts its levels with depth. The Al₂O₃ has partly ordered, following the crystal, with its O in five planes, so it is no true glass, though its band edges are taken as the glass's."], "members": [{"member": "a dangling bond on N, backed by three Ga, at H166, 1.0 Å into the GaN from interface 2, the N face, (000-1), of GaN under Al₂O₃", "HSE06": 0.0, "HISS": 0.0, "r²SCAN": 0.0, "r²SCAN+rVV10": 0.0, "RPBE": 0.0}, {"member": "a dangling bond on N, backed by three Ga, at H167, 1.1 Å into the GaN from interface 2, the N face, (000-1), of GaN under Al₂O₃", "HSE06": 0.0, "HISS": 0.0, "r²SCAN": 0.0, "r²SCAN+rVV10": 0.0, "RPBE": 0.0}, {"member": "a dangling bond on N, backed by three Ga, at H168, 1.1 Å into the GaN from interface 2, the N face, (000-1), of GaN under Al₂O₃", "HSE06": 0.0, "HISS": 0.0, "r²SCAN": 0.0, "r²SCAN+rVV10": 0.0, "RPBE": 0.0}], "agreement": {"margin": 0.05, "all methods": {"on_each_member's_sign": {"agree": 0, "disagree": 0, "too_close_to_tell": 3}, "on_each_pair's_order": {"agree": 0, "disagree": 0, "too_close_to_tell": 3}}, "HISS against HSE06": {"on_each_member's_sign": {"agree": 0, "disagree": 0, "too_close_to_tell": 3}, "on_each_pair's_order": {"agree": 0, "disagree": 0, "too_close_to_tell": 3}, "mean_difference": 0.0, "mean_absolute_difference_as_percent_of_the_mean_size": null, "mean_absolute_difference_in_changes_between_members_as_percent_of_their_mean_size": null}, "r²SCAN against HSE06": {"on_each_member's_sign": {"agree": 0, "disagree": 0, "too_close_to_tell": 3}, "on_each_pair's_order": {"agree": 0, "disagree": 0, "too_close_to_tell": 3}, "mean_difference": 0.0, "mean_absolute_difference_as_percent_of_the_mean_size": null, "mean_absolute_difference_in_changes_between_members_as_percent_of_their_mean_size": null}, "r²SCAN+rVV10 against HSE06": {"on_each_member's_sign": {"agree": 0, "disagree": 0, "too_close_to_tell": 3}, "on_each_pair's_order": {"agree": 0, "disagree": 0, "too_close_to_tell": 3}, "mean_difference": 0.0, "mean_absolute_difference_as_percent_of_the_mean_size": null, "mean_absolute_difference_in_changes_between_members_as_percent_of_their_mean_size": null}, "RPBE against HSE06": {"on_each_member's_sign": {"agree": 0, "disagree": 0, "too_close_to_tell": 3}, "on_each_pair's_order": {"agree": 0, "disagree": 0, "too_close_to_tell": 3}, "mean_difference": 0.0, "mean_absolute_difference_as_percent_of_the_mean_size": null, "mean_absolute_difference_in_changes_between_members_as_percent_of_their_mean_size": null}}}, {"quantity": "the top's height over the separated reactants, with the site neutral, any molecule in the gas and any carrier at the band edge of GaN, in eV", "methods_and_checks": ["Plane-wave PAW DFT, with waves that fade out about a cutoff of 510 eV and end at 561, the one k-point (¼, ¼, ¼) and 0.01 eV of Gaussian smearing. A learned potential proposed each route, and r²SCAN and HSE06 each relaxed its ends and its elastic band, unless a member's note says otherwise. The other hybrids are single points on HSE06's path, and the other functionals on r²SCAN's. Each member has its own lowest route, so the partner atoms can differ, as well as what the series changes. A route has a start and an end. Each is this route's own local minimum, with the reactants or the products side by side, and their lowest form can lie well under it. Against 10 measured activation energies of H₂'s reaction with dangling bonds and of the H's loss, with zero-point terms, HSE06 was 0.35 eV off on average (16% of their size). That missed our marks, but beat predicting no change between like cases. The others' mean misses were: HISS 0.36 eV (17%), r²SCAN 0.39 eV (18%). At the Si and Ge of a channel, its barriers counted from H₂ in the gas were on average 0.33 eV too low (21%), and its energies to free an H atom 0.48 eV too high (18%). Some of the measured barriers count from H₂ dissolved in the oxide, which could move that first error by 0.1 eV (6%) either way. Those are all in Si, SiGe, SiC or SiO₂, and no other material's, passivant's or step's energy was checked. On Al₂O₃ on GaN(0001): The disorder of so small a cell leaves a built-in field of about 0.9 V/nm in the film, in HSE06, which shifts its levels with depth. The Al₂O₃ has partly ordered, following the crystal, with its O in five planes, so it is no true glass, though its band edges are taken as the glass's."], "members": [{"member": "a dangling bond on N, backed by three Ga, at H166, 1.0 Å into the GaN from interface 2, the N face, (000-1), of GaN under Al₂O₃", "HSE06": 4.02, "HISS": 4.18, "r²SCAN": 3.88, "r²SCAN+rVV10": 3.73, "RPBE": 4.15}, {"member": "a dangling bond on N, backed by three Ga, at H167, 1.1 Å into the GaN from interface 2, the N face, (000-1), of GaN under Al₂O₃", "HSE06": 3.31, "HISS": 3.4, "r²SCAN": 3.25, "r²SCAN+rVV10": 3.12, "RPBE": 3.57}, {"member": "a dangling bond on N, backed by three Ga, at H168, 1.1 Å into the GaN from interface 2, the N face, (000-1), of GaN under Al₂O₃", "HSE06": 2.87, "HISS": 2.92, "r²SCAN": 2.8, "r²SCAN+rVV10": 2.67, "RPBE": 3.24}], "agreement": {"margin": 0.05, "all methods": {"on_each_member's_sign": {"agree": 3, "disagree": 0}, "on_each_pair's_order": {"agree": 3, "disagree": 0}}, "HISS against HSE06": {"on_each_member's_sign": {"agree": 3, "disagree": 0}, "on_each_pair's_order": {"agree": 3, "disagree": 0}, "mean_difference": 0.1, "mean_absolute_difference_as_percent_of_the_mean_size": 2.9, "mean_absolute_difference_in_changes_between_members_as_percent_of_their_mean_size": 9.6}, "r²SCAN against HSE06": {"on_each_member's_sign": {"agree": 3, "disagree": 0}, "on_each_pair's_order": {"agree": 3, "disagree": 0}, "mean_difference": -0.09, "mean_absolute_difference_as_percent_of_the_mean_size": 2.6, "mean_absolute_difference_in_changes_between_members_as_percent_of_their_mean_size": 7.0}, "r²SCAN+rVV10 against HSE06": {"on_each_member's_sign": {"agree": 3, "disagree": 0}, "on_each_pair's_order": {"agree": 3, "disagree": 0}, "mean_difference": -0.227, "mean_absolute_difference_as_percent_of_the_mean_size": 6.7, "mean_absolute_difference_in_changes_between_members_as_percent_of_their_mean_size": 8.7}, "RPBE against HSE06": {"on_each_member's_sign": {"agree": 3, "disagree": 0}, "on_each_pair's_order": {"agree": 3, "disagree": 0}, "mean_difference": 0.253, "mean_absolute_difference_as_percent_of_the_mean_size": 7.5, "mean_absolute_difference_in_changes_between_members_as_percent_of_their_mean_size": 20.9}}}]}